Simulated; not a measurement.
{"formula": "CaLaOsO6", "space_group": "P312", "property": "magnetic ground state among collinear orders", "method": {"name": "r²SCAN", "program": "dft", "known_error": "On oxides and halides that come out as metals without a U in our tests, it told rightly whether a magnet has a net moment or is an antiferromagnet in 25 of 44, and gave moments to 32 of 38 that have no magnetic order. Its competing phases and elements may have used any of our builds. Put on one zero, their energies agreed within 0.13 meV per atom in nine of ten, but about one magnetic run in fifty ended in another state."}, "notes": ["The moments are spins alone, and a site's is that within a sphere whose radius is about 0.4 of its atom's shortest bond. That holds only a third to three quarters of a 4d or 5d ion's spin.", "The values with spin–orbit coupling rest on a further run, with no atom moved and the spins started along c. All the others leave it out.", "The polarisation is averaged over about 0.1 eV.", "Without a U, r²SCAN can turn an insulating oxide or halide with moments into a metal.", "The magnetic orders were compared without spin–orbit coupling, which is strong on Os, and can change which is lowest.", "r²SCAN can give a metal moments that are too large, or that the real one lacks, and can choose the wrong order."], "caution": "Some of these results are doubtful; see the notes after them.", "structure": {"cell": {"a": 5.517, "c": 4.98}, "sites": [["Ca", "1a", 0, 0, 0], ["La", "1d", "1/3", "2/3", 0.5], ["Os", "1e", "2/3", "1/3", 0], ["O", "6l", 0.3889, 0.0513, 0.7836]], "relaxed_in": "r²SCAN", "starting_structure": "a calculated one from the Alexandria database"}, "values": {"magnetic_order": "ferromagnetic", "kind_of_order_is_decided_in_this_method": true, "net_moment_μB_per_formula_unit": 1.0, "magnetisation_T": 0.089, "site_moments_μB": {"Os": 0.45}, "spin_polarisation_at_fermi_level_percent": 100, "whole_band_gap_of_the_insulating_spin_eV": 1.71, "with_spin_orbit": {"sizes_of_spin_moments_μB": {"Os": 0.42}, "net_spin_moment_μB_per_formula_unit": 0.93}, "without_it_on_the_same_k_points": {"sizes_of_spin_moments_μB": {"Os": 0.45}, "net_spin_moment_μB_per_formula_unit": 1.0}, "list_of_orders": [{"order": "parallel spins", "energy_meV_per_magnetic_atom": 0}, {"order": "spins opposed in none of the Os–Os pairs at 4.98 Å and 1/3 at 5.52 Å", "energy_meV_per_magnetic_atom": 15.0}, {"order": "spins opposed in none of the Os–Os pairs at 4.98 Å and 2/3 at 5.52 Å", "energy_meV_per_magnetic_atom": 32}, {"order": "spins opposed in all of the Os–Os pairs at 4.98 Å and none at 5.52 Å", "energy_meV_per_magnetic_atom": 43}]}, "ground_state": {"method": "r²SCAN", "program": "dft", "energy_above_hull_meV_per_atom": 62}, "notes_on_the_results": {"notes": ["By their coarse meshes of k-points, the list's energies can be several meV off.", "This is the lowest state found from nine collinear starts. The list's distances and energies, per Os, are from rougher runs with fewer k-points, on the structure relaxed from parallel spins. With the two compared states relaxed and with the full k-points, the best other state (spins opposed in all of the pairs at 4.98 Å and 2/3 at 5.52 Å) lies 12.2 meV per Os higher. The list leaves out further states, from +44 up.", "The Os ions lie on a symmetry axis and, by a rough count from the net moment, may have their d level partly filled. Uniform strains that split it led to no clearly lower state, but no run started from a Jahn–Teller distortion that alternates from ion to ion. So r²SCAN could have missed a gap that needs such a distortion, or an order of the orbitals or charges.", "It is a half-metal, with its gap in the minority spin."]}}